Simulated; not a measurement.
{"formula": "RhB", "space_group": "P6_3/mmc", "property": "electric field gradients and quadrupole couplings", "method": {"name": "r²SCAN", "program": "dft", "known_error": "In our tests on 74 crystals, 83 quadrupole couplings of various elements lay typically 10% from the measured ones, and within 25% four times in five, though small ones can be far off."}, "notes": ["The gradients are for atoms at rest. Vzz is the tensor's principal value of largest size. A coupling is the size of eQVzz/h, for the isotope's tabulated quadrupole moment Q (Stone, IAEA, INDC(NDS)-0833, 2021)."], "caution": "Some of these results are doubtful; see the notes after them.", "values": {"sites": {"Rh": {"Vzz_1e21_V_per_m2": -12.5, "asymmetry": 0.0}, "B": {"Vzz_1e21_V_per_m2": 1.1, "asymmetry": 0.0, "Vzz_axis": "along c (towards a neighbouring B)", "isotope": "11B", "quadrupole_coupling_size_MHz": 1.08, "highest_NQR_line_MHz": 0.54}}}, "structure": {"cell": {"a": 3.361, "c": 4.129}, "sites": [["Rh", "2c", "1/3", "2/3", 0.25], ["B", "2a", 0, 0, 0]], "relaxed_in": "r²SCAN", "starting_structure": "a calculated one from the Materials Project"}, "ground_state": {"method": "r²SCAN", "program": "dft", "energy_above_hull_meV_per_atom": 0, "magnetic_order": "none"}, "notes_on_the_results": {"notes": ["By Löwdin's projections, B's p orbital along the axis of Vzz holds 0.69 electrons, and the two across it 0.88 each on average. These counts move charge from anions to cations, so they compare only between sites with like neighbours, and to about 0.03 electron. So small an imbalance says little about the gradient.", "At Rh, a coarser mesh of k-points may change the gradient by up to a quarter, or by 0.04 × 10²¹ V/m² where it is small.", "The remaining notes are on the crystal's structure and ground state.", "Learned potentials relaxed some other structures of this formula and put them higher, and DFT didn't calculate them, so one may still be lower."]}, "run_times": {"this_property": ["r²SCAN single point with electric field gradients (4 atoms, 29,403 k-points): 10 s on 16 vCPUs (AMD EPYC).", "r²SCAN single point with electric field gradients (4 atoms, 11,520 k-points): 8 s on 4 vCPUs (Intel Xeon).", "r²SCAN single point (4 atoms, 6,400 k-points): 10 s on 4 vCPUs (Intel Xeon).", "Together these used 3.9 vCPU-minutes."]}}